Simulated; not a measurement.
{"formula": "Ca4LaMg5", "space_group": "P4/mmm", "property": "Bader charges", "method": {"name": "r²SCAN, with Bader's analysis of the density", "program": "our DFT code", "known_error": "In our tests on over 100 crystals, our DFT code's and VASP's mean charges of an element differed by 0.01 e in the median, and by about 0.3 e at most, in perchlorates, where our DFT code's match a calculation with all the electrons."}, "notes": ["Sites are numbered by element in the order of the structure's list, and are given only where an element's atoms differ by 0.05 e or more.", "A Bader charge is not an oxidation state: in a salt it's usually smaller, and in an alloy it also counts how the atoms share the space.", "Our own script averages the atoms' charges, and gives any maximum of the density on a bond between two like atoms of a non-metal or metalloid to those atoms.", "Electrons between the atoms, as in an electride, count as an atom's unless the density has a maximum there."], "caution": "The crystal's structure or ground state is in some doubt; see the notes after the results.", "structure": {"cell": {"a": 3.958, "c": 20.119}, "sites": [["Ca", "2g", 0, 0, 0.2014], ["Ca", "2g", 0, 0, 0.4004], ["La", "1a", 0, 0, 0], ["Mg", "1d", 0.5, 0.5, 0.5], ["Mg", "2h", 0.5, 0.5, 0.102], ["Mg", "2h", 0.5, 0.5, 0.3016]], "relaxed_in": "r²SCAN", "starting_structure": "a calculated one from the Alexandria database"}, "values": {"mean_charges_e": {"Ca": 1.2, "La": 0.66, "Mg": -1.09}, "charges_of_unlike_sites_e": {"Mg1": -1.18, "Mg2": -0.9, "Mg3": -1.24}, "mean_basin_volumes_Å3": {"Ca": 18.4, "La": 33.6, "Mg": 41.6}}, "ground_state": {"method": "r²SCAN", "program": "our DFT code", "energy_above_hull_meV_per_atom": 20, "magnetic_order": "ferromagnetic", "kind_of_order_is_decided_in_this_method": false}, "notes_on_the_results": {"notes": ["The remaining notes are on the crystal's structure and ground state.", "The magnetic order is undecided, since the lowest states are too close to rank with confidence. DFT often gives a metal weak moments that the real one lacks, so this one's may not be real."]}, "run_times": {"this_property": ["Our DFT code, r²SCAN single point with Bader charges (10 atoms, 324 k-points, spin-polarised): 34 s on 16 vCPUs (AMD EPYC)."]}}